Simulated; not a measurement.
{"formula": "SrHfO3", "space_group": "Pm-3m", "property": "Seebeck coefficient against doping and temperature", "of": {"carriers": "holes"}, "method": {"name": "Boltzmann equation at a constant relaxation time, on r²SCAN's bands with spin–orbit coupling", "program": "The DFT code and BoltzTraP2 26.3.1"}, "notes": ["BoltzTraP2 interpolated the bands from 142 k-points that symmetry leaves distinct, and misses further points near the edges by about 1 meV.", "Each mass is that of one parabolic band with as many holes and the same conductivity or Seebeck coefficient.", "While one sign of carrier conducts, the coefficient depends on how the relaxation time changes with energy, and not on its length. The second set of values has scattering in proportion to the density of states, which in doped crystals missed measurements by more, nearly always falling short, and sometimes had the wrong sign.", "Doping only moves the Fermi level in the static crystal's bands, which is crude at 10²¹ per cm³. Phonon drag and polarons are left out, and whether the crystal can be so doped or so heated isn't calculated.", "The remaining notes are on the crystal's structure and ground state.", "The gap in r²SCAN is typically 20 to 30% too narrow, by our tests."], "caution": "Some of these results are doubtful; see the notes after them.", "structure": {"cell": {"a": 4.118}, "sites": [["Sr", "1a", 0, 0, 0], ["Hf", "1b", 0.5, 0.5, 0.5], ["O", "3c", 0, 0.5, 0.5]], "relaxed_in": "r²SCAN", "starting_structure": "a calculated one from the Materials Project"}, "values": {"net_doping_per_cm3": [1e+18, 1e+19, 1e+20, 1e+21], "seebeck_coefficient_microvolt_per_K": {"300 K": [733, 535, 339, 158], "600 K": [821, 623, 425, 232], "900 K": [868, 670, 472, 276]}, "seebeck_coefficient_with_scattering_by_density_of_states_microvolt_per_K": {"300 K": [661, 464, 273, 123], "600 K": [778, 580, 383, 200], "900 K": [833, 634, 437, 244]}, "conductivity_over_relaxation_time_1e18_per_ohm_m_s": {"300 K": [0.014, 0.14, 1.4, 13], "600 K": [0.013, 0.14, 1.4, 14], "900 K": [0.014, 0.14, 1.4, 14]}, "fermi_level_below_the_valence_band_top_eV": {"300 K": [-0.15, -0.09, -0.03, 0.05], "600 K": [-0.36, -0.24, -0.12, 0.02], "900 K": [-0.58, -0.41, -0.23, -0.03]}, "conductivity_mass_in_electron_masses": {"300 K": [2.1, 2.1, 2.1, 2.1], "600 K": [2.1, 2.1, 2.1, 2.1], "900 K": [2.1, 2.1, 2.1, 2.1]}, "seebeck_mass_in_electron_masses": {"300 K": [6.4, 6.4, 6.4, 6.6], "600 K": [6.3, 6.3, 6.3, 6.3], "900 K": [6.1, 6.1, 6.1, 6.0]}, "highest_power_factor_over_relaxation_time_1e10_W_per_m_K2_s": {"300 K": 34, "600 K": 72, "900 K": 100}, "doping_at_that_power_factor_per_cm3": {"300 K": 1e+21, "600 K": 1e+21, "900 K": 1e+21}, "seebeck_coefficient_at_that_power_factor_microvolt_per_K": {"300 K": 158, "600 K": 232, "900 K": 276}, "gap_of_these_bands_eV": 4.28}, "ground_state": {"method": "r²SCAN", "program": "dft", "energy_above_hull_meV_per_atom": 39, "magnetic_order": "none"}, "notes_on_the_results": {"notes": ["The bands have a gap of 4.28 eV, against a gap of 4.37 eV without spin–orbit coupling.", "Within 0.3 eV of their top, the valence bands have maxima at R (one valley, shared by 2 bands), at R (one valley, 0.02 eV lower) and at Γ (one valley, shared by 2 bands, 0.12 eV lower). Valleys with a barrier of under 15 meV between them count as one.", "The highest power factor is sought among the dopings of 10¹⁷ to 10²¹ per cm³ that give the coefficient the carriers' own sign, and leave the Fermi level within 0.5 eV of the gap. At 300, 600 and 900 K it is still rising at one of those limits.", "The remaining notes are on the crystal's structure and ground state.", "The crystal lies 39 meV per atom above another structure of this formula, one from the Materials Project in space group Pnma."], "on_the_method": {"known_error": "In our only tests with gaps over 1 eV in r²SCAN, on three oxides and TiCoSb, whose gaps reach 2.2 eV, it fell short of all 14 measured coefficients, typically by a third."}}, "run_times": {"this_property": ["r²SCAN+SOC single point with band energies, 2 runs (5 atoms, 128 k-points): 8 s (bands at 35 k-points) and 10 s (bands at 18 k-points) on 4 vCPUs (AMD EPYC).", "r²SCAN+SOC single point with band energies (5 atoms, 128 k-points, bands at 129 k-points): 12 s on 16 vCPUs (AMD EPYC).", "BoltzTraP2, band interpolation and Boltzmann transport (5 atoms, 10 bands, 142 irreducible k-points): 8 s on 4 vCPUs (AMD EPYC).", "BoltzTraP2, band interpolation and search for valleys (5 atoms, 10 bands, 142 irreducible k-points): 4 s on 4 vCPUs (AMD EPYC).", "Together these used 5.2 vCPU-minutes."]}}